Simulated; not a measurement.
{"formula": "La2RhSn3", "space_group": "Cm", "property": "orbital make-up of the electronic states", "method": {"name": "r²SCAN, with Löwdin's projections of the states", "program": "our DFT code", "known_error": "In our tests on 61 crystals, our DFT code and VASP agreed within 0.05 eV on a centre and 1 point on a share nine times in ten, but another choice of orbitals often changes a share by 10 to 60% of itself, and typically moves a centre by 0.1 eV, or by 0.3 for an early metal's d and 0.7 for a metal's p."}, "notes": ["Our DFT code projects the states on free atoms' orbitals, made orthogonal by Löwdin's method, and our own script averages over energy, so counts and shares are approximate.", "A shell's centre is the mean energy of the middle 80% of its filled states, over all its element's atoms, and its marks are the means around their 10% and 90% points. Its count includes its share of the bonds, so a formally empty shell has one too.", "Energies are from the Fermi level, and states are counted down to −12 eV, or −17 for La 5d, Sn 5s and Sn 5p. A shell may have gaps between its marks, so its centre is a mean and needn't be a level. Weight in a distant band can pull a mark far out, and the centre too.", "Densities of states are of both spins, and are converged to about 5%, except beside narrow peaks and in dips. Those at the Fermi level are averaged over about 0.1 eV, so beside a steep edge they take in its tail.", "The rest of the states lies in shells that aren't named, such as most elements' outer s, or in no orbital, as between the atoms. Most metals' empty p shells aren't projected on, so their neighbours' counts and shares take in part of that weight.", "The d shell of La is wide enough to take in part of the neighbours' states, so its weight in the filled states and at the Fermi level can be too high.", "The f shell of La is empty in the free atom, so its count is mixed in from other states, and its weight in the filled states and at the Fermi level depends much on the projection.", "These states are calculated without spin–orbit coupling, which would split Sn 5p."], "caution": "The crystal's structure or ground state is in some doubt; see the notes after the results.", "structure": {"cell": {"a": 11.54, "b": 4.762, "c": 7.639, "beta": 130.66}, "sites": [["La", "2a", 0, 0, 0], ["La", "2a", 0.1222, 0, 0.596], ["Rh", "2a", 0.3756, 0, 0.5599], ["Sn", "2a", 0.3782, 0, 0.2052], ["Sn", "2a", 0.6686, 0, 0.929], ["Sn", "2a", 0.7504, 0, 0.417]], "relaxed_in": "r²SCAN", "starting_structure": "a calculated one from the Alexandria database"}, "values": {"filled_shells": {"La 5d": {"electrons_per_atom": 2.2, "centre_eV": -2.02, "lower_mark_eV": -6.5, "upper_mark_eV": -0.2}, "La 4f": {"electrons_per_atom": 0.2, "centre_eV": -1.45, "lower_mark_eV": -4.3, "upper_mark_eV": -0.2}, "Rh 4d": {"electrons_per_atom": 8.4, "centre_eV": -2.25, "lower_mark_eV": -3.5, "upper_mark_eV": -1.0}, "Sn 5s": {"electrons_per_atom": 1.4, "centre_eV": -7.38, "lower_mark_eV": -9.2, "upper_mark_eV": -3.6}, "Sn 5p": {"electrons_per_atom": 2.6, "centre_eV": -2.49, "lower_mark_eV": -5.3, "upper_mark_eV": -0.5}}, "states_at_the_fermi_level_per_eV_per_atom": 0.75, "mean_states_per_eV_per_atom_in_ranges_from_the_fermi_level": {"−1.5 to 0 eV": 0.75, "−0.3 to 0 eV": 0.72, "0 to 0.3 eV": 0.5, "0 to 1.5 eV": 0.65}, "shares_at_the_fermi_level_percent": {"La 5d": 43, "Sn 5p": 30, "Rh 4d": 13, "La 4f": 5, "Sn 5s": 3, "the rest": 6}, "states_at_the_fermi_level_per_eV_per_atom_of_its_element": {"La 5d": 0.98, "La 4f": 0.11, "Rh 4d": 0.56, "Sn 5s": 0.047, "Sn 5p": 0.46}}, "ground_state": {"method": "r²SCAN", "program": "our DFT code", "energy_above_hull_meV_per_atom": 85, "magnetic_order": "none"}, "notes_on_the_results": {"notes": ["Within 1.5 eV of the Fermi level the density of states, per eV and atom and averaged over about 0.1 eV, is highest (1.00) at −1.35 eV. Within 1.5 eV of the Fermi level it is lowest (0.36) at +0.90 eV.", "The remaining notes are on the crystal's structure and ground state.", "Another structure of this formula, one built by analogy with a form of La₂RhSi₃, in space group P6_3/mmc, lies 39 meV per atom below the crystal."]}, "run_times": {"this_property": ["Our DFT code, r²SCAN single point with density of states (6 atoms, 9×9×9 k-mesh, 16×16×16 k-mesh for the density of states): 85 s on 16 vCPUs (AMD EPYC)."]}}